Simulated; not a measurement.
{"formula": "SmTaO4", "space_group": "P2/c", "property": "dielectric response", "method": {"name": "r²SCAN perturbation theory, at 0 K", "program": "our DFT code", "known_error": "In our tests against measurements, in r²SCAN, electronic permittivities under 5, in transition metals' compounds, were typically 10% off (4 crystals), and static ones under 20 were 4% off (85, mostly measured at room temperature); in oxides with 4f in the core, three electronic ones were within 7% and four static ones under 30 were 1 to 22% off."}, "notes": ["The indices and the reflectance, at normal incidence, hold well below the gap and above the vibrations, and the polarisability is by Clausius and Mossotti's relation. A single permittivity is a mean over directions, and the single index and the reflectance follow from the mean electronic permittivity. The principal indices are listed lowest first, and the birefringence is their spread.", "Tensors have x along a and y in the plane of a and b, and a Born tensor is that of the atom at its site's listed position, with a row for each direction of the field. An element's sites are numbered in the structure's order.", "The listed frequencies are harmonic, at Γ and transverse, with each degenerate set given once. Stability away from Γ wasn't calculated.", "The values leave out spin–orbit coupling.", "The remaining notes are on the crystal's structure and ground state.", "Sm is calculated as trivalent, with its 4f electrons held in the core, so their moment and levels are left out. Its PAW file is pslibrary's, regenerated with an added f projector that was set by agreement with VASP.", "Sm's empty 4f level may really lie below the conduction band, and narrow the gap.", "The gap in r²SCAN is usually too narrow, unless a real 4f level lies inside it.", "The ground state's values with spin–orbit coupling are our DFT code's without it, plus the changes that VASP finds in r²SCAN, since our DFT code can't add it with our PAW files that hold 4f electrons in the core."], "structure": {"cell": {"a": 5.195, "b": 5.54, "c": 5.388, "beta": 96.7}, "sites": [["Sm", "2e", 0, 0.2355, 0.25], ["Ta", "2f", 0.5, 0.6905, 0.25], ["O", "4g", 0.255, 0.089, 0.6063], ["O", "4g", 0.2721, 0.4383, 0.99]], "relaxed_in": "r²SCAN", "starting_structure": "a calculated one from the Materials Project"}, "values": {"static_permittivity": 15.1, "electronic_permittivity": 4.33, "ionic_permittivity": 10.8, "refractive_index": 2.08, "principal_refractive_indices": [2.042, 2.051, 2.147], "birefringence": 0.105, "reflectance_below_the_gap": 0.123, "electronic_polarisability_Å3_per_formula_unit": 9.67, "static_permittivity_tensor": [[18.9, 0, 3.1], [0, 12.7, 0], [3.1, 0, 13.7]], "electronic_permittivity_tensor": [[4.51, 0, 0.19], [0, 4.21, 0], [0.19, 0, 4.27]], "born_charges_e": [{"site": "Sm", "mean": 4.27, "tensor": [[4.7, 0, 0.18], [0, 3.94, 0], [0.18, 0, 4.17]]}, {"site": "Ta", "mean": 5.49, "tensor": [[5.71, 0, 0.41], [0, 5.43, 0], [0.52, 0, 5.34]]}, {"site": "O1", "mean": -2.45, "tensor": [[-2.62, -1.15, -0.88], [-1.17, -2.61, -0.29], [-0.96, -0.3, -2.14]]}, {"site": "O2", "mean": -2.43, "tensor": [[-2.58, 0.09, 0.58], [0.01, -2.08, -0.51], [0.6, -0.5, -2.62]]}], "infrared_active_frequencies_cm-1": [147, 148, 172, 202, 260, 273, 298, 324, 379, 409, 524, 535, 605, 653, 792], "permittivity_that_each_adds": [0.48, 0.47, 2.34, 0.99, 0.78, 0.01, 1.93, 0.05, 1.09, 0.75, 0.83, 0.04, 0.35, 0.6, 0.06], "other_optical_frequencies_cm-1": [109, 117, 127, 150, 173, 184, 236, 274, 275, 339, 412, 414, 497, 502, 645, 653, 677, 810], "highest_polar_longitudinal_frequency_cm-1": 829}, "ground_state": {"method": "r²SCAN", "program": "our DFT code", "energy_above_hull_meV_per_atom": 0, "magnetic_order_without_4f_moments": "none"}, "notes_on_the_results": {"notes": ["Of the 10.8 that the ions add to the mean permittivity, 2.34 comes from the vibration at 172 cm⁻¹ (kinetic energy 45% Sm, 36% O and 19% Ta), 1.93 from that at 298 cm⁻¹ (87% O and 11% Ta) and 1.09 from that at 379 cm⁻¹ (91% O). The lowest vibration that adds 0.1 or more is at 147 cm⁻¹ (59% Sm and 37% Ta), and adds 0.48. The polar vibrations' mean frequency, weighted by what each adds and taken over inverse squares, is 233 cm⁻¹.", "The lowest optical vibration's kinetic energy is 54% Ta and 43% Sm, and the highest one's 97% O.", "The structure's symmetry forbids piezoelectricity."]}, "run_times": {"this_property": ["Our DFT code, r²SCAN DFPT Γ-point phonons, permittivity and Born charges with their ground state (12 atoms, 60 k-points, 96-point k-mesh for the field's response in a reduced basis, 192-point k-mesh for the sum of the electric susceptibility): 3.6 min on 16 vCPUs (AMD EPYC)."]}}